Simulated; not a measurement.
{"material": "amorphous Sn₇₃W₁₉In₈ oxide", "family": "amorphous oxide semiconductors", "design": {"base": "Sn", "second": "W", "second_percent": 19, "third": "In", "third_percent": 8, "fourth": null, "fourth_percent": 0}, "nominal_atomic_percent": {"In": 2.54, "O": 68.25, "Sn": 23.17, "W": 6.03}, "method": "One cell of this glass, which learned potentials quenched from the melt and DFT then relaxed. One cell's values scatter about the glass's. Springs kept the hot anions from pairing. So fast a quench leaves more disorder than a real glass has, and the composition may really crystallise or unmix. VASP then calculated the cells in r²SCAN+rVV10 at one k-point, without spin. A cell counts as relaxed if no force is over 0.15 eV/Å. A learned potential proposes how the ions follow a strain or a field, and directions in which it slides are pinned. That can leave one cell's modulus a fifth too high. The moduli are Voigt's averages, an upper bound. Neighbours are counted within 1.32 times the cation's usual distance to its three nearest anions, and their means are over the cations. The mean bond length averages each kind of bond's median. The formation energy is from the elements' crystals and molecules, whose runs had their own cutoff and k-meshes, with no correction. The electrons' responses are plain r²SCAN's. The spectrum is of independent electrons on a finer mesh, with the empty bands raised by HSE06's shift. Tauc's line is fitted where α is 30,000 to 200,000 per cm, and no gap is given where it ends well below the cells' lowest transitions. The index is at 633 nm, from ε∞ in a finite field, with that spectrum's dispersion.", "check_against_measurements": {"summary": "Against measurements on dense films and bulk glasses of oxides and oxynitrides, this method's mean error, and its root-mean-square error in a change, were: density 1% low and 5% (45 cases); Young's modulus 18% low and 21% (29 cases); index 1% high and 3% (34 cases); dielectric constant κ 3% low and 37% (76 cases); Tauc gap 13% low and 23% (31 cases, and 1 with no value). Over amorphous materials of all sorts, they were 1% high and 2% for 50 bond lengths, and 1% high and 13% for 53 coordination numbers. No formation energy or thermal conductivity was compared.", "properties": {"density": {"bar": "met", "least_change_taken_as_resolved": "12%"}, "Young's modulus": {"bar": "missed, with an error in a change of 21% (23% among films), against a bar of 11% and 64% for predicting no change", "least_change_taken_as_resolved": "26%"}, "refractive index": {"bar": "missed, with an error in a change of 4.1% among films, against a bar of 3.5% and 19% for predicting no change", "least_change_taken_as_resolved": "7%"}, "dielectric constant κ": {"bar": "missed, with an error in a change of 37% (45% among films), against a bar of 15% and 90% for predicting no change", "least_change_taken_as_resolved": "57%"}, "mean bond length": {"bar": "missed, with an error in a change of 2.7% among films, against a bar of 2% and 22% for predicting no change", "least_change_taken_as_resolved": "4%"}, "mean coordination number": {"bar": "missed, with an error in a change of 13% (15% among films), against a bar of 10% and 69% for predicting no change", "least_change_taken_as_resolved": "17%"}}}, "atoms_in_the_cell": {"In": 2, "O": 67, "Sn": 23, "W": 6}, "density_g_per_cm3": 6.67, "youngs_modulus_gpa": 91.962, "mean_coordination": 5.71, "mean_bond_length_angstrom": 2.027, "formation_energy_ev_per_atom": -1.848, "bulk_modulus_gpa": 86.567, "shear_modulus_gpa": 34.757, "failures": [], "structure_from_the_learned_potential": {"cubic_cell_side_angstrom": 10.881, "positions_angstrom": {"In": [[3.554, 6.839, 9.577], [1.388, 2.256, 6.114]], "O": [[2.432, 2.295, 0.537], [8.048, 2.007, 2.109], [4.766, 9.986, 4.209], [1.463, 7.349, 10.202], [2.957, 4.835, 10.119], [6.526, 1.007, 0.384], [8.387, 0.567, 4.845], [1.221, 4.972, 1.314], [10.391, 5.867, 8.041], [3.998, 0.199, 10.198], [9.879, 0.095, 2.359], [9.307, 8.503, 6.057], [4.691, 1.672, 2.379], [0.361, 2.089, 9.299], [3.177, 1.895, 5.021], [7.329, 6.822, 0.2], [4.062, 9.532, 1.601], [10.654, 8.703, 0.874], [2.414, 8.944, 5.342], [0.962, 6.82, 5.661], [9.685, 0.231, 7.684], [10.797, 6.235, 3.028], [9.202, 5.98, 5.441], [0.036, 9.329, 4.292], [9.436, 3.73, 3.938], [6.801, 9.679, 5.882], [1.816, 0.33, 6.75], [9.505, 0.803, 10.609], [10.863, 1.162, 4.938], [9.772, 5.97, 0.332], [7.758, 9.161, 0.658], [5.785, 1.465, 4.979], [1.886, 8.073, 2.28], [7.643, 1.893, 8.686], [9.366, 3.516, 9.895], [1.439, 10.878, 0.918], [7.657, 5.869, 2.705], [6.44, 3.525, 3.653], [0.865, 4.074, 5.216], [6.83, 5.605, 5.913], [5.136, 2.936, 10.273], [4.396, 7.647, 6.46], [7.316, 4.253, 0.537], [2.564, 3.765, 3.077], [2.005, 3.602, 7.639], [3.798, 6.665, 0.95], [7.035, 10.493, 2.825], [7.086, 7.749, 7.768], [4.831, 4.221, 1.945], [0.573, 8.596, 7.537], [4.037, 4.359, 5.472], [5.196, 8.102, 9.38], [4.817, 5.225, 8.271], [2.316, 10.863, 3.249], [7.901, 5.556, 8.771], [9.216, 8.229, 9.118], [3.881, 6.992, 3.798], [9.894, 2.882, 7.204], [4.149, 1.773, 8.13], [4.273, 10.475, 6.956], [6.545, 10.227, 8.806], [8.776, 8.175, 3.05], [2.945, 8.756, 8.323], [5.88, 7.93, 2.467], [1.122, 10.521, 9.386], [0.021, 2.576, 2.162], [2.478, 6.289, 7.564]], "Sn": [[10.197, 7.461, 4.509], [8.188, 0.177, 1.174], [3.053, 4.148, 1.115], [3.775, 3.608, 8.786], [6.226, 2.813, 1.432], [0.58, 6.841, 1.094], [2.868, 0.005, 8.49], [4.951, 5.77, 6.372], [4.393, 3.134, 3.956], [5.551, 9.025, 7.389], [0.585, 4.28, 3.213], [8.824, 6.892, 7.346], [9.478, 1.755, 3.524], [3.18, 10.803, 5.132], [0.71, 9.851, 2.466], [5.781, 1.172, 9.411], [9.87, 10.446, 5.8], [7.207, 8.426, 9.732], [0.184, 8.843, 9.63], [0.897, 5.139, 6.905], [3.379, 0.526, 1.329], [0.428, 1.639, 0.346], [7.797, 4.781, 4.409]], "W": [[7.496, 7.496, 1.96], [3.806, 7.845, 2.287], [6.399, 10.777, 4.486], [2.112, 8.008, 6.824], [8.525, 4.993, 10.344], [9.484, 1.854, 8.56]]}}, "structure_relaxed_by_dft": {"cubic_cell_side_angstrom": 10.853, "positions_angstrom": {"In": [[3.537, 6.831, 9.556], [1.402, 2.253, 6.092]], "O": [[2.444, 2.287, 0.536], [8.03, 2.005, 2.113], [4.753, 9.925, 4.196], [1.465, 7.348, 10.189], [2.951, 4.83, 10.07], [6.507, 1.011, 0.38], [8.372, 0.531, 4.85], [1.222, 4.959, 1.299], [10.378, 5.895, 8.06], [4.0, 0.2, 10.166], [9.856, 0.089, 2.357], [9.26, 8.469, 6.051], [4.685, 1.66, 2.375], [0.379, 2.099, 9.264], [3.175, 1.877, 5.001], [7.313, 6.795, 0.187], [4.042, 9.479, 1.591], [10.616, 8.685, 0.878], [2.394, 8.899, 5.297], [0.956, 6.8, 5.655], [9.669, 0.247, 7.672], [10.762, 6.206, 3.029], [9.184, 5.929, 5.47], [0.034, 9.296, 4.295], [9.406, 3.716, 3.924], [6.785, 9.609, 5.874], [1.799, 0.311, 6.719], [9.49, 0.8, 10.573], [10.845, 1.156, 4.93], [9.748, 5.969, 0.333], [7.735, 9.136, 0.659], [5.783, 1.443, 4.965], [1.876, 8.035, 2.324], [7.62, 1.902, 8.656], [9.359, 3.503, 9.883], [1.441, 10.838, 0.917], [7.662, 5.842, 2.674], [6.414, 3.519, 3.659], [0.867, 4.07, 5.196], [6.746, 5.729, 5.766], [5.123, 2.947, 10.219], [4.335, 7.658, 6.465], [7.298, 4.227, 0.529], [2.571, 3.758, 3.063], [1.997, 3.592, 7.622], [3.767, 6.618, 0.987], [7.02, 10.446, 2.813], [7.04, 7.694, 7.765], [4.838, 4.219, 1.923], [0.557, 8.634, 7.494], [3.998, 4.301, 5.489], [5.165, 8.105, 9.388], [4.815, 5.238, 8.197], [2.31, 10.84, 3.237], [7.883, 5.513, 8.721], [9.184, 8.236, 9.096], [3.905, 6.899, 3.821], [9.875, 2.926, 7.184], [4.136, 1.774, 8.084], [4.27, 10.455, 6.934], [6.54, 10.209, 8.783], [8.762, 8.149, 3.058], [2.918, 8.748, 8.321], [5.862, 7.891, 2.469], [1.119, 10.534, 9.372], [0.03, 2.553, 2.157], [2.444, 6.275, 7.548]], "Sn": [[10.17, 7.425, 4.516], [8.171, 0.182, 1.167], [3.061, 4.15, 1.095], [3.787, 3.622, 8.729], [6.217, 2.803, 1.443], [0.579, 6.825, 1.101], [2.863, 0.016, 8.46], [4.882, 5.79, 6.285], [4.379, 3.118, 3.947], [5.537, 9.003, 7.381], [0.588, 4.258, 3.197], [8.802, 6.891, 7.347], [9.452, 1.738, 3.532], [3.171, 10.76, 5.112], [0.708, 9.821, 2.469], [5.769, 1.181, 9.378], [9.878, 10.402, 5.809], [7.175, 8.407, 9.711], [0.189, 8.846, 9.603], [0.862, 5.113, 6.9], [3.384, 0.509, 1.326], [0.448, 1.63, 0.338], [7.772, 4.776, 4.392]], "W": [[7.491, 7.482, 1.951], [3.803, 7.8, 2.327], [6.398, 10.723, 4.483], [2.108, 7.994, 6.805], [8.502, 4.989, 10.313], [9.468, 1.881, 8.542]]}}, "run_times": ["melt and quench on the learned potential PET-MAD-S 1.6 (with VASP's single points, to correct its pressure), 6 runs (98 to 103 atoms): 3,321 to 8,043 s each on 16 vCPUs (AMD EPYC, Intel Xeon).", "r²SCAN+rVV10 relaxation in VASP, 6 runs (98 to 103 atoms): 625 to 3,590 s each on 16 vCPUs (AMD EPYC, Intel Xeon).", "r²SCAN response to a field in VASP, 4 runs (98 to 103 atoms): 3,684 to 7,626 s each on 16 vCPUs (AMD EPYC).", "r²SCAN+rVV10 force constants in VASP, 4 runs (98 to 103 atoms): 804 to 1,475 s each on 16 vCPUs (AMD EPYC, Intel Xeon).", "r²SCAN+rVV10 elastic constants in VASP, 6 runs (98 to 103 atoms): 1,343 to 1,983 s each on 16 vCPUs (AMD EPYC, Intel Xeon).", "HSE06 levels in VASP, 4 runs (98 to 103 atoms): 274 to 674 s each on 16 vCPUs (AMD EPYC, Intel Xeon).", "r²SCAN optical spectrum in VASP, 4 runs (98 to 103 atoms): 1,127 to 2,669 s each on 16 vCPUs (AMD EPYC, Intel Xeon)."]}